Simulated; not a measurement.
{"formula": "CsCdBr3", "space_group": "P6_3/mmc", "property": "band gap", "method": {"name": "HSE06, without phonons or spin–orbit coupling, but for the values that name the coupling", "program": "dft", "known_error": "In our tests on ten ionic halides to which it gave 4 to 6 eV, HSE06 was 1.1 to 2.6 eV narrower than the measured band gap."}, "notes": ["The change that spin–orbit coupling makes to the gap is from HSE06 made self-consistent with it."], "structure": {"cell": {"a": 7.637, "c": 6.656}, "sites": [["Cs", "2c", "1/3", "2/3", 0.25], ["Cd", "2a", 0, 0, 0], ["Br", "6h", 0.8321, 0.6642, 0.25]], "relaxed_in": "r²SCAN+rVV10", "starting_structure": "a measured one from the Crystallography Open Database"}, "values": {"band_gap_eV": 4.12, "gap_type": "direct", "valence_top_at": "Γ", "conduction_bottom_at": "Γ", "least_direct_gap_eV": 4.12, "band_gap_with_spin_orbit_eV": 3.98, "least_direct_gap_with_spin_orbit_eV": 3.98}, "measured": ["Measured: optical gap 4.1 eV (experimental value quoted from earlier work)."], "ground_state": {"method": "r²SCAN+rVV10", "program": "dft", "energy_above_hull_meV_per_atom": 0, "band_gap_eV": 3.53, "magnetic_order": "none"}, "notes_on_the_results": {"notes": ["The remaining notes are on the crystal's structure and ground state.", "The crystal's relaxation began in space group P6_3mc with 10 atoms in the primitive cell, and ended within 0.03 Å of the higher symmetry of space group P6_3/mmc."]}, "run_times": {"this_property": ["HSE06 single point with band energies (10 atoms, 3×3×3 k-mesh, bands at 4 k-points): 21 s on 16 vCPUs (AMD EPYC).", "r²SCAN+SOC single point with band energies (10 atoms, 3×3×3 k-mesh, with a search for the band edges over many further k-points): 10 s on 16 vCPUs (AMD EPYC).", "HSE06+SOC single point (10 atoms, 3×3×3 k-mesh): 59 s on 16 vCPUs (AMD EPYC).", "r²SCAN single point, 2 runs (10 atoms): 8 s (36 k-points) and 14 s (150 k-points) on 4 vCPUs (AMD EPYC).", "r²SCAN single point with band energies, 2 runs (10 atoms, 36 k-points): 10 s (bands at 8 k-points) and 17 s (bands at 40 k-points) on 4 vCPUs (AMD EPYC).", "Together these used 27 vCPU-minutes."]}}